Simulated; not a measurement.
{"title": "A matched pair for the selective deposition of HfO₂: Hf(OiPr)₄, with BuSH as the inhibitor, on W(110) and on SiO₂", "precursor": "Hf(OiPr)₄ [tetraisopropoxohafnium]", "inhibitor": "BuSH [butanethiol]", "co-reactant": "H₂O [water]", "series": ["Selective deposition: each precursor, after BuSH [butanethiol], on two surfaces. The first is bare W(110), and the second is amorphous SiO₂ with 4.1 OH per nm²", "Selective deposition: Hf(OiPr)₄ [tetraisopropoxohafnium], after each inhibitor, on two surfaces. The first is bare W(110), and the second is amorphous SiO₂ with 4.1 OH per nm²"], "method": "Plane-wave PAW DFT, on periodic slabs. Learned potentials quenched any glass and proposed the poses and paths, and r²SCAN+rVV10 refined the lowest, so it gives the structures, bond lengths and charges. The other functionals' energies are single points on those structures, with hybrids only where the slab has a gap. A lower pose or path may exist, and only a few sorts of first reaction were searched. On a layer those were up to three sorts at what is left of the surface, and one attack on the inhibitor.", "known_errors": "Such calculations failed our test of whether they predict a measured selectivity. A kinetic rule, which we fixed beforehand, turned their energies into a call of growth on one surface, on the other, or with no selectivity. It was right for 22 of 50 published cases (44%), where always saying “no selectivity” is right for 25. Of the 25 selective cases it got 6 and had 3 backwards, and it called 9 of the other 25 selective. Where all the functionals agreed it was right for 19 of 38. On 24 further cases it got 11, as does that same guess. This tests the slabs, the energies and that rule together, and says nothing of any one energy's accuracy. The simpler comparisons of rates that are given here weren't tested themselves, and neither they nor the methods' agreement should be read as a forecast of whether or where a film grows. Each surface is one small, ideal patch, which is taken to stay as it is. A rate is that of the most reactive site that was found, however scarce, so a face with few such sites can seem as reactive as one with many. Steps, grain boundaries, dirt, later reactions, the precursor's decomposition in the gas and the growth of nuclei are left out, so a ratio of first steps' rates isn't a film's selectivity. This method's transition states missed our check against measurements: r²SCAN+rVV10 put 18 of 19, mostly of small molecules on silicon and metals, lower against the gas than experiments do, and was off by 0.38 eV on average (76% of their mean size, or 3.7 decades in a rate at 250 °C), and rev-vdW-DF2 by 0.30 eV (59%). A second check judged r²SCAN+rVV10's mean errors by pass marks that we fixed beforehand. Its measurements are mostly of small molecules, and its desorptions mostly of weakly bound ones, near 200 K. The 55 free-energy barriers to desorption from metals were 22% off, mostly too high, which passes, but is no better than guessing one value for all (rev-vdW-DF2 was 30% off, mostly too low, and misses). Without Au and Ag r²SCAN+rVV10's error is 32%, which would miss. The 31 on bare oxides and graphite were 18% off, which passes (rev-vdW-DF2 was 29% off, and misses). The 20 prefactors of desorption were 1.5 decades off, mostly too high, which only just passes, but is no better than guessing one value for all. The 16 free-energy barriers to a first reaction on metals were 26% off, mostly too low, which misses (rev-vdW-DF2 was 26% off, mostly too low, and misses). The 14 free-energy barriers to a layer's decomposition on metals were 51% off, mostly too high, which misses, and is no better than guessing one value for all (rev-vdW-DF2 was 50% off, and misses). The worst was four times too high, in a perfect layer that left its fragments no free site, and 3 more layers gave no value. The 10 chances that a precursor reacts at a collision were 4.2 decades off, too high in 8, which misses, and is no better than guessing one value for all (rev-vdW-DF2 was 4.0 decades off, too high in 8, and misses). About half of those references are our estimates from the dose that saturates a face, whereas the calculation is for its best site. The 12 chances that H₂ or CH₄ reacts at a collision with a metal were 1.6 decades off, too high in 12, which passes (rev-vdW-DF2 was 1.0 decades off, too high in 10, and passes). The 43 full layers' densities were 27% off, which misses. On metals the outcome was right for 42 of 43 molecules that react on heating, and 18 of 27 that leave whole, which misses. Another 5 of its slowest cases hadn't ended. No rate was checked for a precursor of Mo, Ru or Hf, on a native oxide, or for any precursor on a layer. The SiO₂ slab isn't in its lowest form. The values here count from the slab as it was prepared, unless they say otherwise.", "definitions": "Energies are electronic ones, in eV, with no zero-point term. A binding energy, a top and a reaction energy count from the surface and the molecule apart, and are negative where they lie lower. A reaction's top is its highest saddle, or what stands in for one, and its products may lie higher still. Its barrier is that top above the whole molecule's bound state, as it's given. No barrier was searched between that state and the gas or a path's start, so the desorption barrier is taken as the binding's size. A reaction's values are those of the site where its path was followed, and its product may lie lower at another. A table of the fastest reaction's rates takes each method's own fastest at each temperature. But on a layer each reaction's way in from the gas was followed too, and gives the top where it's the harder step. A layer's loss counts from the intact layer, with any co-reactant apart. It's that of one of the better-held molecules, so a weaker one may go sooner, and the last ones later. A method that has no value for it is given r²SCAN+rVV10's in the fates. Those and the uptakes are a freshly dosed layer's, before any co-reactant. A star marks what is bound to the surface, and ·H a molecule or ligand that has taken up a hydrogen.", "rates": {"about": "Rates are by transition-state theory, from each named method's energies on r²SCAN+rVV10's structures, with a value for each temperature. The spread is the range of the methods' logarithms. rev-vdW-DF2 and optB88-vdW are close kin, so their agreement shows little. Gases are ideal, with their translation, rigid rotation, symmetry number and spin. Calculated vibrations are r²SCAN+rVV10's harmonic ones, of the whole molecule and of the surface's light atoms that it engages. A small imaginary one counts as real, and any under 50 cm⁻¹ is raised to that. Estimated vibrations come from a rule of ours, which turns a gas's rigid motions into soft vibrations and is fitted to calculated ones, so their prefactors are only typical ones. On 919 calculated states, most of them outside that fit, it misses the free energy's thermal part by 12% on average (about 13-fold in a rate at 280 °C), and by far more with bulky ligands, so it's shifted to match a like calculated state where there is one. For a bulky precursor that is bonded or reacting on an insulator's layer, that shift instead comes from fits of ours to how tightly its structure is held, made on about 4,000 calculated states. With each face left out in turn, they miss those states' thermal part by 5% on average (about threefold in a rate at 250 °C). They're less sure in the most crowded states, and at a top that is no saddle. On a conductor's layer the same fits are used, and are less sure, since they were made on insulators. They're corrected there by half of their mean miss on the clean face, for that precursor or else for others. Every site is taken to cover 0.2 nm², to match the calculated one, to ignore its neighbours and to trap each molecule that strikes it while it's empty. Desorption follows from that by detailed balance. “At once” marks a constant over kT/h, about 10¹³ s⁻¹, where this theory fails and no spread is given. A reaction's rate is how fast an unreacted site is converted for good, if that were its only reaction. A product can fall back until its by-product leaves, or until a further step uses it up, which is assumed to take a second. Only the time that a site spends unreacted is counted, so a rate can exceed that step's. A reaction with no barrier, whose product lies below the bound molecule, is taken straight from the gas, with no wait as that molecule, so its rate is an upper limit. A layer's group that leaves as a molecule counts as lost only once it's in the gas. An H atom that splits off an arriving molecule on a metal is assumed not to return. The rate includes the wait for a molecule, so it can't exceed the collisions, and methods that all reach that limit may still differ on the barrier. Tunnelling, other conformers and a weakly bound molecule's free gliding are left out, so the spread isn't the whole error. These are single steps on an ideal face, and not rates of growth.", "celsius": [150, 250, 350], "pressures_Pa": {"precursor": 10, "inhibitor": 100, "co-reactant": 100}}, "surfaces": {"W(110)": {"is": "bare W(110)", "work_function_eV": {"r²SCAN+rVV10": 4.99}}, "SiO₂": {"is": "amorphous SiO₂ with 4.1 OH per nm²", "note": "This is one patch of 1.5 nm² of one glass, whose sites differ from each other and from other patches'. It has strained small rings, and hollows about 5 Å deep.", "slab's_band_edges_from_the_vacuum_eV": {"r²SCAN+rVV10": {"highest_filled": -8.15, "lowest_empty": -1.93}, "HSE06-D3(BJ)": {"highest_filled": -9.09, "lowest_empty": -1.75}}}}, "precursor_on_the_clean_surfaces": {"W(110)": {"cell": "1.48 nm², 84 atoms before the gas, 3×3 k-points and 540 eV", "whole_molecule": {"held_by": "4 bonds between its Hf and the face's W and 3 bonds between its O and the face's W", "shortest_distances_Å": {"its Hf to the face's W": 2.79, "its O to the face's W": 2.07}, "its_most_stretched_bond": "Hf–O, by 13%", "bader_charge_of_the_bound_molecule_e": -0.53, "binding_energy_eV": {"r²SCAN+rVV10": -4.01, "rev-vdW-DF2": -3.39, "optB88-vdW": -3.57, "spread": "0.62 eV (15%)"}, "vibrations": "calculated", "desorption": {"log10_prefactor_per_second_at_250_C": 23.0, "log10_rate_constant_per_second": {"r²SCAN+rVV10": [-24.8, -15.6, -9.5], "rev-vdW-DF2": [-17.4, -9.7, -4.5], "optB88-vdW": [-19.6, -11.4, -5.9], "spread": [7.4, 5.9, 5.0]}}}, "fastest_reaction_by_r²SCAN+rVV10_at_250_C": {"equation": "Hf(OiPr)₄ → C₁₂H₂₇HfO₄* + H*, by C–H scission", "sort": "scission of one of its C–H bonds", "lengths_at_its_top_Å": {"C–H, parting": 1.47}, "bader_charge_of_the_gas's_atoms_at_its_end_e": -1.52, "reaction_energy_eV": {"r²SCAN+rVV10": -4.68, "rev-vdW-DF2": -3.93, "optB88-vdW": -4.0, "spread": "0.75 eV (16%)"}, "vibrations": "calculated and estimated", "log10_prefactor_per_second_at_250_C": 12.7}, "other_reactions": [{"equation": "Hf(OiPr)₄ → Hf(OiPr)₃* + OiPr*", "doubts": ["Some of these results are doubtful; see the notes after them."], "r²SCAN+rVV10": {"reaction_energy_eV": -3.89}, "notes_on_the_results": {"doubts": ["At 250 °C its product mostly falls back.", "A path with a saddle 0.23 eV lower was passed over, for its poorer product or its other stages.", "Its reaction energy is that of a lower form of the product, to which no way was calculated."]}}]}, "SiO₂": {"whole_molecule": {"held_by": "1 bond between its Hf and the face's O and 2 hydrogen bonds between its O and the face's H", "shortest_distances_Å": {"its Hf to the face's O": 2.4, "its O to the face's H": 1.46}, "its_most_stretched_bond": "Hf–O, by 5%", "bader_charge_of_the_bound_molecule_e": 0.12, "binding_energy_eV": {"r²SCAN+rVV10": -1.68, "rev-vdW-DF2": -1.48, "optB88-vdW": -1.9, "HSE06-D3(BJ)": -1.7, "ωB97M-V": -1.64, "spread": "0.42 eV (25%)"}, "vibrations": "calculated", "desorption": {"log10_prefactor_per_second_at_250_C": 21.3, "log10_rate_constant_per_second": {"r²SCAN+rVV10": [1.7, 5.5, 8.0], "rev-vdW-DF2": [4.1, 7.4, 9.6], "optB88-vdW": [-0.9, 3.3, 6.2], "HSE06-D3(BJ)": [1.5, 5.3, 7.8], "ωB97M-V": [2.2, 5.8, 8.3], "spread": [5.0, 4.1, 3.4]}}}, "fastest_reaction_by_r²SCAN+rVV10_at_250_C": {"equation": "O–H* + Hf(OiPr)₄ → O–Hf(OiPr)₃* + iPrOH", "doubts": ["Some of these results are doubtful; see the notes after them."], "sort": "exchange of its OiPr with the face's O–H", "lengths_at_its_top_Å": {"O–H, parting": 1.12, "H–O, forming": 1.31, "Hf–O, forming": 2.34}, "reaction_energy_with_the_by_product_in_the_gas_eV": {"r²SCAN+rVV10": -1.2, "rev-vdW-DF2": -1.12, "optB88-vdW": -1.41, "HSE06-D3(BJ)": -1.34, "ωB97M-V": -1.22, "spread": "0.29 eV (24%)"}, "desorption_barrier_of_the_by_product_eV": {"r²SCAN+rVV10": 0.94, "rev-vdW-DF2": 0.81, "optB88-vdW": 1.0, "HSE06-D3(BJ)": 0.83, "ωB97M-V": 0.94, "spread": "0.19 eV (20%)"}, "vibrations": "calculated", "log10_prefactor_per_second_at_250_C": 12.2, "notes_on_the_results": {"doubts": ["Another proposed path, which might be lower, came to nothing in DFT."]}}}}, "inhibitor_on_the_clean_surfaces": {"W(110)": {"cell": "1.13 nm², 64 atoms before the gas, 3×3 k-points and 510 eV", "whole_molecule": {"held_by": "2 bonds between its S and the face's W", "shortest_distances_Å": {"its S to the face's W": 2.42}, "bader_charge_of_the_bound_molecule_e": -0.22, "binding_energy_eV": {"r²SCAN+rVV10": -2.16, "rev-vdW-DF2": -1.87, "optB88-vdW": -1.83, "spread": "0.33 eV (15%)"}, "vibrations": "calculated", "desorption": {"log10_prefactor_per_second_at_250_C": 18.3, "log10_rate_constant_per_second": {"r²SCAN+rVV10": [-6.5, -1.8, 1.4], "rev-vdW-DF2": [-3.0, 1.1, 3.8], "optB88-vdW": [-2.5, 1.5, 4.2], "spread": [4.0, 3.3, 2.8]}}}, "fastest_reaction_by_r²SCAN+rVV10_at_250_C": {"equation": "BuSH → SBu* + H*, by S–H scission", "doubts": ["Some of these results are doubtful; see the notes after them."], "sort": "scission of its S–H bond", "bader_charge_of_the_gas's_atoms_at_its_end_e": -1.09, "vibrations": "calculated", "notes_on_the_results": {"doubts": ["No barrier was found on the path to its product, so its rate is an upper limit."]}}, "other_reactions": [{"equation": "BuSH → C₄H₉* + S* + H*, in which further bonds part too", "doubts": ["Some of these results are doubtful; see the notes after them."], "notes_on_the_results": {"doubts": ["Bonds other than its own changed too, and the energies include that.", "A path with a saddle 0.62 eV lower was passed over, for its poorer product or its other stages.", "Its reaction energy is that of a lower form of the product, to which no way was calculated."]}}]}, "SiO₂": {"whole_molecule": {"held_by": "2 hydrogen bonds between its S and the face's H", "shortest_distances_Å": {"its S to the face's H": 2.17}, "bader_charge_of_the_bound_molecule_e": 0.09, "binding_energy_eV": {"r²SCAN+rVV10": -0.94, "rev-vdW-DF2": -0.9, "optB88-vdW": -1.14, "HSE06-D3(BJ)": -1.03, "ωB97M-V": -0.94, "spread": "0.24 eV (26%)"}, "vibrations": "calculated", "desorption": {"log10_prefactor_per_second_at_250_C": 17.4, "log10_rate_constant_per_second": {"r²SCAN+rVV10": [7.6, 9.5, 10.8], "rev-vdW-DF2": [8.1, 9.9, 11.1], "optB88-vdW": [5.2, 7.5, 9.1], "HSE06-D3(BJ)": [6.5, 8.6, 10.0], "ωB97M-V": [7.6, 9.5, 10.8], "spread": [2.9, 2.4, 2.0]}}}, "fastest_reaction_by_r²SCAN+rVV10_at_250_C": {"equation": "OH* + BuSH → SBu* + H₂O", "sort": "condensation of its S–H with the face's O–H group", "lengths_at_its_top_Å": {"S–H, parting": 1.68, "Si–O, parting": 1.74, "H–O, forming": 1.16, "Si–S, forming": 2.47}, "desorption_barrier_of_the_by_product_eV": {"r²SCAN+rVV10": 0.2, "rev-vdW-DF2": 0.06, "optB88-vdW": 0.13, "HSE06-D3(BJ)": 0.06, "ωB97M-V": 0.17, "spread": "0.14 eV (70%)"}, "vibrations": "calculated", "log10_prefactor_per_second_at_250_C": 11.9}, "other_reactions": [{"equation": "BuSH → SBu* + H*, by S–H scission, opening one of the face's Si–O bonds", "notes_on_the_results": {"doubts": ["At 250 °C its product mostly falls back.", "A path with a saddle 0.12 eV lower was passed over, for its poorer product or its other stages."]}}]}}, "inhibitor_layers": {"W(110)": {"form": "a layer of C₄H₉S from BuSH, held by S–W bonds (BuSH → C₄H₉S* + ½ H₂)", "molecules_in_the_cell": 9, "molecules_per_nm2": 6.1, "height_Å": 8.1, "bonds_to_the_face": {"S–W": {"for_each_molecule": 2.9, "mean_Å": 2.48}}, "share_of_the_face_hidden_from_above": 0.99, "widest_opening_from_above_Å": 0.4, "widest_opening_with_one_missing_Å": 3.0, "energy_of_adding_the_first_eV": {"r²SCAN+rVV10": -2.84, "rev-vdW-DF2": -2.58, "optB88-vdW": -2.56, "spread": "0.28 eV (10%)"}, "loss_by_heat": {"equation": "C₄H₉S* → C₄H₉* + S*", "doubts": ["Some of these results are doubtful; see the notes after them."], "vibrations": "calculated and estimated", "notes_on_the_results": {"doubts": ["By r²SCAN+rVV10 at 250 °C its product mostly falls back, so its rate of crossing is an upper limit on its decomposing by this path.", "In C₄H₉S* → C₄H₉* + S* nothing was followed to the gas. Its products were reached by no joined path, and may still lie far above their lowest places. So the molecule may decompose nearly as fast as it crosses that top.", "Its reaction energy is that of a lower form of the product, to which no way was calculated.", "The layer is crowded, in that its weakest molecule gains 0.6 eV less than a lone one in r²SCAN+rVV10. Any one molecule's loss can relieve that, so a fast loss may only thin the layer."]}}, "loss_by_H₂O": {"equation": "C₄H₉S* + H₂O → BuSH + OH*", "doubts": ["Some of these results are doubtful; see the notes after them."], "note": "In r²SCAN+rVV10 its top is crossed far faster than this, and the rate is set by the escape of what leaves.", "vibrations": "calculated", "notes_on_the_results": {"doubts": ["This is of H₂O's binding. The face has rearranged under the bound molecule, in that 1 of its W–S bonds parted. The binding includes that, and no barrier to it was searched for.", "The layer is crowded, in that its weakest molecule gains 0.6 eV less than a lone one in r²SCAN+rVV10. Any one molecule's loss can relieve that, so a fast loss may only thin the layer."]}}}, "SiO₂": {"form": "a layer of C₄H₉S from BuSH, held by S–Si bonds, in place of some of the face's OH (BuSH + OH* → C₄H₉S* + H₂O)", "molecules_in_the_cell": 5, "molecules_per_nm2": 3.4, "height_Å": 3.5, "bonds_to_the_face": {"S–Si": {"for_each_molecule": 1.0, "mean_Å": 2.11}}, "share_of_the_face_hidden_from_above": 0.94, "widest_opening_from_above_Å": 1.6, "widest_opening_with_one_missing_Å": 2.4, "face's_protons_left_in_the_cell": {"O–H": 1}, "energy_of_adding_the_first_eV": {"r²SCAN+rVV10": 0.24, "rev-vdW-DF2": 0.19, "optB88-vdW": 0.06, "HSE06-D3(BJ)": 0.06, "ωB97M-V": 0.2, "spread": "0.18 eV (75%)"}, "notes_on_the_results": {"doubts": ["By r²SCAN+rVV10 this form wouldn't be taken up in 100 s at 100 Pa and then stay for a second, between 100 and 300 °C, so the layer may not form.", "At 200 °C, with the inhibitor at 100 Pa and what it gives off at 0.1 Pa, this layer's free energy is about 1.7 eV a cell above that of the clean face, by r²SCAN+rVV10 and a lone molecule's thermal terms. So it would fill only with more of the inhibitor, or less of that gas."]}}}, "precursor_on_a_full_layer": {"W(110)": {"note": "These take the layer as given, though r²SCAN+rVV10 doesn't show it to stay at 150 or 250 or 350 °C.", "cell": "1.48 nm², with 210 atoms in the slab and its layer, 2×2 k-points and a cutoff of 540 eV", "whole_molecule": {"held_by": "no bond or hydrogen bond, going by distances", "shortest_distances_Å": {"its O to an inhibitor's H": 2.43}, "height_of_its_Hf_above_the_undisturbed_layer's_highest_heavy_atom_Å": 3.7, "bader_charge_of_the_bound_molecule_e": 0.0, "binding_energy_eV": {"r²SCAN+rVV10": -0.72, "rev-vdW-DF2": -0.64, "optB88-vdW": -1.01, "spread": "0.37 eV (51%)"}, "vibrations": "estimated", "desorption": {"log10_rate_constant_per_second": {"r²SCAN+rVV10": [12.6, "at once", "at once"], "rev-vdW-DF2": ["at once", "at once", "at once"], "optB88-vdW": [9.1, 11.2, 12.6]}}}}, "SiO₂": "It wasn't calculated, since this layer isn't shown to stay at any of these temperatures, by any of the methods."}, "precursor_on_a_layer_with_one_molecule_missing": {"W(110)": {"note": "These take the layer as given, though r²SCAN+rVV10 doesn't show it to stay at 150 or 250 or 350 °C.", "cell": "1.48 nm², with 196 atoms in the slab and its layer, 2×2 k-points and a cutoff of 540 eV", "whole_molecule": {"held_by": "no bond or hydrogen bond, going by distances", "shortest_distances_Å": {"its H to an inhibitor's H": 2.1}, "height_of_its_Hf_above_the_undisturbed_layer's_highest_heavy_atom_Å": 3.7, "bader_charge_of_the_bound_molecule_e": 0.0, "binding_energy_eV": {"r²SCAN+rVV10": -0.75, "rev-vdW-DF2": -0.65, "optB88-vdW": -1.05, "spread": "0.40 eV (53%)"}, "vibrations": "estimated", "desorption": {"log10_rate_constant_per_second": {"r²SCAN+rVV10": [12.3, "at once", "at once"], "rev-vdW-DF2": ["at once", "at once", "at once"], "optB88-vdW": [8.7, 10.9, 12.3]}}}, "fastest_reaction_by_r²SCAN+rVV10_at_250_C": {"equation": "Hf(OiPr)₄ → C₁₂H₂₇HfO₄* + H*, by C–H scission", "doubts": ["Some of these results are doubtful; see the notes after them."], "sort": "scission of one of its C–H bonds", "lengths_at_its_top_Å": {"C–H, parting": 1.64}, "reaction_energy_eV": {"r²SCAN+rVV10": 0.11, "rev-vdW-DF2": 0.58, "optB88-vdW": 0.04, "spread": "0.54 eV (491%)"}, "vibrations": "estimated", "log10_prefactor_per_second_at_250_C": 8.5, "notes_on_the_results": {"doubts": ["By r²SCAN+rVV10 at 250 °C its H could return within a second, so its rate holds only if that H is carried off.", "The search met a form of the layer that lies 0.20 eV below the one that it was given, and its energies count from that."]}}, "notes_on_the_results": {"doubts": ["The search met a form of the layer that lies 0.20 eV below the one that it was given, and its energies count from that."]}}, "SiO₂": "It wasn't calculated, since this layer isn't shown to stay at any of these temperatures, by any of the methods."}, "comparison": {"about": "These are calculated steps on ideal slabs, and no forecast of whether or where a film grows, even where the methods agree. A rule that we built on such steps called 22 of 50 published cases of selective deposition rightly (44%), where always saying “no selectivity” gets 25. What follows comes from the same states as the rates above. The precursor's uptake is how often an empty site gains it for at least a second. Where the bound molecule stays that long, every collision is assumed to count, less any that a calculated saddle before that state turns back. Otherwise it's the collisions times the chance of its likeliest reaction that leaves its central atom there. It has a range where a product can fall back or carry that atom off, or where the whole molecule, if it ignored its neighbours, would fill most sites but leaves within a second, as the further step that uses that state up takes a second or no time. Where r²SCAN+rVV10 has a by-product leave within that second, its calculated exit is the further step, and gives no range. By our own criterion the inhibitor stays where a lone molecule takes the layer's form within 100 s at 100 Pa, and then can't return to the gas within a second. A form that loses an H to a metal, or an acidic one to a bare metallic nitride's N or a metal's adsorbed O (whose hop to the metal is assumed), stays instead unless it's over 0.2 eV uphill in free energy, with that H adsorbed or gone as H₂ at 0.1 Pa, and always where we lack the H's energy. The layer is then taken to be complete, unless heat removes one of its molecules, or takes one over the top of a scission on a metal (other than a β hydrogen's), within a second, which may only thin it, and the precursor then has no rate. Nor has it where a form that wouldn't last crosses such a top, or loses one of two fragments other than H, sooner than it returns to the gas. Otherwise, where no form stays the surface is taken to be clean, though a few molecules may still break there, and where only another form does, whose layer wasn't calculated, the precursor has no rate. A layer is full by our own cut-off on what a further molecule gains, and a missing molecule's site is as it was before the inhibitor came. Further bonds, cross-links and reactions of a molecule's leftover ligands are left out, and only a few sorts of loss were searched. A form that has given off a by-product is assumed not to return, though on a hydroxylated oxide it might, by taking a neighbouring OH's proton.", "the_inhibitor's_fate": {"W(110)": {"r²SCAN+rVV10": ["thins or decomposes", "thins or decomposes", "thins or decomposes"], "rev-vdW-DF2": ["thins or decomposes", "thins or decomposes", "thins or decomposes"], "optB88-vdW": ["thins or decomposes", "thins or decomposes", "thins or decomposes"]}, "SiO₂": {"r²SCAN+rVV10": ["reacts too slowly to stay", "reacts too slowly to stay", "reacts too slowly to stay"], "rev-vdW-DF2": ["reacts too slowly to stay", "reacts too slowly to stay", "reacts too slowly to stay"], "optB88-vdW": ["reacts too slowly to stay", "reacts too slowly to stay", "reacts too slowly to stay"], "HSE06-D3(BJ)": ["reacts too slowly to stay", "reacts too slowly to stay", "reacts too slowly to stay"], "ωB97M-V": ["reacts too slowly to stay", "reacts too slowly to stay", "reacts too slowly to stay"]}}, "log10_of_the_precursor's_uptake_on_W(110)_over_that_on_SiO₂": {"without the inhibitor": {"r²SCAN+rVV10": [0.0, 0.0, 0.0], "rev-vdW-DF2": [0.0, 0.0, 0.2], "optB88-vdW": [0.0, 0.0, 0.0], "spread": [0.0, 0.0, 0.2]}}, "at_250_C": {"without the inhibitor": "By r²SCAN+rVV10, on W(110) the precursor binds by 4.0 eV and stays, and is assumed to be taken up at every collision, which is an upper limit, as any barrier on its way in is left out. On SiO₂ the precursor is taken up by reacting (O–H* + Hf(OiPr)₄ → O–Hf(OiPr)₃* + iPrOH), at about 10^4 s⁻¹. Its calculated uptake is within tenfold on the two by all 3 methods. It's over 1 s⁻¹ on both by all 3 methods."}}, "run_times": {"about": "Measured hours of all the calculations that this pair draws on, most of which other records share. A card is a GPU.", "programs": ["dft", "dft", "PET-MAD-S 1.6.0", "simple-dftd3 1.7"], "r²SCAN+rVV10": {"core_hours": 2943.1}, "rev-vdW-DF2": {"core_hours": 254.72}, "optB88-vdW": {"core_hours": 251.46}, "HSE06-D3(BJ)": {"core_hours": 0.25, "card_hours": 0.12}, "ωB97M-V": {"core_hours": 0.77, "card_hours": 0.22}, "searches, and other runs": {"core_hours": 711.08, "card_hours": 0.21}}}